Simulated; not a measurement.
{"formula": "Li4Ca2MgSi2N6", "space_group": "C2/m", "property": "electronic permittivity and Born charges", "method": {"name": "HSE06 perturbation theory, with the ions held, on the structure from r²SCAN", "program": "dft", "known_error": "In our tests of HSE06 on 19 crystals without moments, the electronic permittivity was typically 2% from the measured one, and at worst 35% too low."}, "notes": ["The indices and the reflectance, at normal incidence, hold well below the gap and above the vibrations, and the polarisability is by Clausius and Mossotti's relation. A single permittivity is a mean over directions, and the single index and the reflectance follow from the mean electronic permittivity. The principal indices are listed lowest first, and the birefringence is their spread.", "Tensors have x along a and y in the plane of a and b, and a Born tensor is that of the atom at its site's listed position, with a row for each direction of the field. An element's sites are numbered in the structure's order.", "The structure's stability wasn't tested in HSE06.", "The remaining notes are on the crystal's structure and ground state.", "The gap in r²SCAN is typically 20 to 30% too narrow, by our tests."], "caution": "Some of these results are doubtful; see the notes after them.", "structure": {"cell": {"a": 5.876, "b": 9.774, "c": 5.597, "beta": 94.88}, "sites": [["Li", "8j", 0.1611, 0.1711, 0.6244], ["Ca", "4g", 0, 0.3221, 0], ["Mg", "2a", 0, 0, 0], ["Si", "4i", 0.3213, 0, 0.3674], ["N", "4i", 0.378, 0, 0.6873], ["N", "8j", 0.1776, 0.1442, 0.2521]], "relaxed_in": "r²SCAN", "starting_structure": "a calculated one from the Materials Project"}, "values": {"electronic_permittivity": 4.29, "refractive_index": 2.07, "principal_refractive_indices": [2.05, 2.051, 2.114], "birefringence": 0.063, "reflectance_below_the_gap": 0.122, "electronic_polarisability_Å3_per_formula_unit": 20.0, "electronic_permittivity_tensor": [[4.24, 0, 0.09], [0, 4.2, 0], [0.09, 0, 4.43]], "born_charges_e": [{"site": "Li", "mean": 0.93, "tensor": [[0.93, -0.1, -0.08], [0.03, 0.91, 0.07], [-0.09, 0.1, 0.94]]}, {"site": "Ca", "mean": 2.32, "tensor": [[2.1, 0, -0.01], [0, 2.44, 0], [0, 0, 2.42]]}, {"site": "Mg", "mean": 1.93, "tensor": [[2.04, 0, 0.25], [0, 1.65, 0], [0.06, 0, 2.1]]}, {"site": "Si", "mean": 2.73, "tensor": [[2.78, 0, 0.71], [0, 2.72, 0], [0.78, 0, 2.7]]}, {"site": "N1", "mean": -2.69, "tensor": [[-2.87, 0, -0.1], [0, -2.06, 0], [-0.1, 0, -3.15]]}, {"site": "N2", "mean": -2.59, "tensor": [[-2.44, 0.41, -0.29], [0.36, -2.88, 0.36], [-0.27, 0.4, -2.44]]}]}, "ground_state": {"method": "r²SCAN", "program": "dft", "energy_above_hull_meV_per_atom": 0, "magnetic_order": "none"}, "notes_on_the_results": {"notes": ["Those differ slightly, which adds to the error of any difference between the runs, and can by itself fail a check.", "The field's first k-mesh was too coarse, so HSE06's response is from a finer one."]}, "run_times": {"this_property": ["HSE06 single point (15 atoms, 16 k-points): 5 s on 16 vCPUs (AMD EPYC).", "HSE06 DFPT permittivity and Born charges with their ground state (15 atoms, 16 k-points): 5.0 min on 16 vCPUs (AMD EPYC).", "HSE06 DFPT permittivity and Born charges with their ground state (15 atoms, 64 k-points, further k-points of its own for the field's response): 65 s on 16 vCPUs (AMD EPYC).", "Together these used 99 vCPU-minutes."]}}